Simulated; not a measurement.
{"series": "Selective deposition: each inhibitor on amorphous HfO₂ with 6.7 F per nm²", "what_changes": "the inhibitor", "about": "These values are gathered from the members' own records, and the series may have further members that aren't given here. A pair of members is compared in the methods that have both. The methods disagree on it if two put it in opposite orders, each by more than any stated margin, and it's otherwise too close to tell if one is within that margin. Signs are counted likewise. A percentage is null where the mean size is within the margin. Agreement between methods doesn't show that they're right.", "quantities": [{"quantity": "the whole molecule's adsorption energy, in eV", "methods_and_checks": ["Plane-wave PAW DFT on slabs in the DFT code. Learned potentials proposed the structures, r²SCAN+rVV10 converged them, and any other method is a single point on those. Energies have no zero-point terms. The fastest of the searched reactions is taken for each member, by transition-state theory at 250 °C and 10 Pa, so its sort can change along the series. No rate can exceed the gas's collisions with a site. A star marks what is bound to the surface, and an amorphous face is one small patch, whose sites may not be typical. A product can fall back until its by-product leaves, or until a further step uses it up, which is assumed to take a second. An H atom that splits off an arriving molecule on a metal is assumed not to return. This method's transition states missed our check against measurements: r²SCAN+rVV10 put 18 of 19, mostly of small molecules on silicon and metals, lower against the gas than experiments do, and was off by 0.38 eV on average (76% of their mean size, or 3.7 decades in a rate at 250 °C), and rev-vdW-DF2 by 0.30 eV (59%). A second check judged r²SCAN+rVV10's mean errors by pass marks that we fixed beforehand. Its measurements are mostly of small molecules, and its desorptions mostly of weakly bound ones, near 200 K. The 55 free-energy barriers to desorption from metals were 22% off, mostly too high, which passes, but is no better than guessing one value for all (rev-vdW-DF2 was 30% off, mostly too low, and misses). Without Au and Ag r²SCAN+rVV10's error is 32%, which would miss. The 31 on bare oxides and graphite were 18% off, which passes (rev-vdW-DF2 was 29% off, and misses). The 20 prefactors of desorption were 1.5 decades off, mostly too high, which only just passes, but is no better than guessing one value for all. The 16 free-energy barriers to a first reaction on metals were 26% off, mostly too low, which misses (rev-vdW-DF2 was 26% off, mostly too low, and misses). The 14 free-energy barriers to a layer's decomposition on metals were 51% off, mostly too high, which misses, and is no better than guessing one value for all (rev-vdW-DF2 was 50% off, and misses). The worst was four times too high, in a perfect layer that left its fragments no free site, and 3 more layers gave no value. The 10 chances that a precursor reacts at a collision were 4.2 decades off, too high in 8, which misses, and is no better than guessing one value for all (rev-vdW-DF2 was 4.0 decades off, too high in 8, and misses). About half of those references are our estimates from the dose that saturates a face, whereas the calculation is for its best site. The 12 chances that H₂ or CH₄ reacts at a collision with a metal were 1.6 decades off, too high in 12, which passes (rev-vdW-DF2 was 1.0 decades off, too high in 10, and passes). The 43 full layers' densities were 27% off, which misses. On metals the outcome was right for 42 of 43 molecules that react on heating, and 18 of 27 that leave whole, which misses. Another 5 of its slowest cases hadn't ended. No rate was checked for a precursor of Mo, Ru or Hf, on a native oxide, or for any precursor on a layer. These are calculated steps on ideal slabs, and no forecast of whether or where a film grows, even where the methods agree. A rule that we built on such steps called 22 of 50 published cases of selective deposition rightly (44%), where always saying “no selectivity” gets 25."], "members": [{"member": "SiMe₃(NMe₂) [(dimethylamino)trimethylsilane]", "r²SCAN+rVV10": -1.56, "rev-vdW-DF2": -1.28, "optB88-vdW": -1.57, "HSE06-D3(BJ)": -1.66, "ωB97M-V": -1.67}]}, {"quantity": "the energy of the fastest reaction's top, from the reactants, in eV", "methods_and_checks": ["Plane-wave PAW DFT on slabs in the DFT code. Learned potentials proposed the structures, r²SCAN+rVV10 converged them, and any other method is a single point on those. Energies have no zero-point terms. The fastest of the searched reactions is taken for each member, by transition-state theory at 250 °C and 10 Pa, so its sort can change along the series. No rate can exceed the gas's collisions with a site. A star marks what is bound to the surface, and an amorphous face is one small patch, whose sites may not be typical. A product can fall back until its by-product leaves, or until a further step uses it up, which is assumed to take a second. An H atom that splits off an arriving molecule on a metal is assumed not to return. This method's transition states missed our check against measurements: r²SCAN+rVV10 put 18 of 19, mostly of small molecules on silicon and metals, lower against the gas than experiments do, and was off by 0.38 eV on average (76% of their mean size, or 3.7 decades in a rate at 250 °C), and rev-vdW-DF2 by 0.30 eV (59%). A second check judged r²SCAN+rVV10's mean errors by pass marks that we fixed beforehand. Its measurements are mostly of small molecules, and its desorptions mostly of weakly bound ones, near 200 K. The 55 free-energy barriers to desorption from metals were 22% off, mostly too high, which passes, but is no better than guessing one value for all (rev-vdW-DF2 was 30% off, mostly too low, and misses). Without Au and Ag r²SCAN+rVV10's error is 32%, which would miss. The 31 on bare oxides and graphite were 18% off, which passes (rev-vdW-DF2 was 29% off, and misses). The 20 prefactors of desorption were 1.5 decades off, mostly too high, which only just passes, but is no better than guessing one value for all. The 16 free-energy barriers to a first reaction on metals were 26% off, mostly too low, which misses (rev-vdW-DF2 was 26% off, mostly too low, and misses). The 14 free-energy barriers to a layer's decomposition on metals were 51% off, mostly too high, which misses, and is no better than guessing one value for all (rev-vdW-DF2 was 50% off, and misses). The worst was four times too high, in a perfect layer that left its fragments no free site, and 3 more layers gave no value. The 10 chances that a precursor reacts at a collision were 4.2 decades off, too high in 8, which misses, and is no better than guessing one value for all (rev-vdW-DF2 was 4.0 decades off, too high in 8, and misses). About half of those references are our estimates from the dose that saturates a face, whereas the calculation is for its best site. The 12 chances that H₂ or CH₄ reacts at a collision with a metal were 1.6 decades off, too high in 12, which passes (rev-vdW-DF2 was 1.0 decades off, too high in 10, and passes). The 43 full layers' densities were 27% off, which misses. On metals the outcome was right for 42 of 43 molecules that react on heating, and 18 of 27 that leave whole, which misses. Another 5 of its slowest cases hadn't ended. No rate was checked for a precursor of Mo, Ru or Hf, on a native oxide, or for any precursor on a layer. These are calculated steps on ideal slabs, and no forecast of whether or where a film grows, even where the methods agree. A rule that we built on such steps called 22 of 50 published cases of selective deposition rightly (44%), where always saying “no selectivity” gets 25."], "members": [{"member": "SiMe₃(NMe₂) [(dimethylamino)trimethylsilane]", "note": "F* + SiMe₃(NMe₂) → NMe₂* + SiMe₃F.", "r²SCAN+rVV10": 0.05, "rev-vdW-DF2": 0.24, "optB88-vdW": 0.01, "HSE06-D3(BJ)": 0.12, "ωB97M-V": 0.02}]}, {"quantity": "the fastest reaction's barrier from the bound molecule, in eV"}, {"quantity": "the fastest reaction's effective free-energy barrier G at 250 °C and 10 Pa, in eV, such that its rate for a site is (kT/h) exp(−G/kT)", "methods_and_checks": ["Plane-wave PAW DFT on slabs in the DFT code. Learned potentials proposed the structures, r²SCAN+rVV10 converged them, and any other method is a single point on those. Energies have no zero-point terms. The fastest of the searched reactions is taken for each member, by transition-state theory at 250 °C and 10 Pa, so its sort can change along the series. No rate can exceed the gas's collisions with a site. A star marks what is bound to the surface, and an amorphous face is one small patch, whose sites may not be typical. A product can fall back until its by-product leaves, or until a further step uses it up, which is assumed to take a second. An H atom that splits off an arriving molecule on a metal is assumed not to return. This method's transition states missed our check against measurements: r²SCAN+rVV10 put 18 of 19, mostly of small molecules on silicon and metals, lower against the gas than experiments do, and was off by 0.38 eV on average (76% of their mean size, or 3.7 decades in a rate at 250 °C), and rev-vdW-DF2 by 0.30 eV (59%). A second check judged r²SCAN+rVV10's mean errors by pass marks that we fixed beforehand. Its measurements are mostly of small molecules, and its desorptions mostly of weakly bound ones, near 200 K. The 55 free-energy barriers to desorption from metals were 22% off, mostly too high, which passes, but is no better than guessing one value for all (rev-vdW-DF2 was 30% off, mostly too low, and misses). Without Au and Ag r²SCAN+rVV10's error is 32%, which would miss. The 31 on bare oxides and graphite were 18% off, which passes (rev-vdW-DF2 was 29% off, and misses). The 20 prefactors of desorption were 1.5 decades off, mostly too high, which only just passes, but is no better than guessing one value for all. The 16 free-energy barriers to a first reaction on metals were 26% off, mostly too low, which misses (rev-vdW-DF2 was 26% off, mostly too low, and misses). The 14 free-energy barriers to a layer's decomposition on metals were 51% off, mostly too high, which misses, and is no better than guessing one value for all (rev-vdW-DF2 was 50% off, and misses). The worst was four times too high, in a perfect layer that left its fragments no free site, and 3 more layers gave no value. The 10 chances that a precursor reacts at a collision were 4.2 decades off, too high in 8, which misses, and is no better than guessing one value for all (rev-vdW-DF2 was 4.0 decades off, too high in 8, and misses). About half of those references are our estimates from the dose that saturates a face, whereas the calculation is for its best site. The 12 chances that H₂ or CH₄ reacts at a collision with a metal were 1.6 decades off, too high in 12, which passes (rev-vdW-DF2 was 1.0 decades off, too high in 10, and passes). The 43 full layers' densities were 27% off, which misses. On metals the outcome was right for 42 of 43 molecules that react on heating, and 18 of 27 that leave whole, which misses. Another 5 of its slowest cases hadn't ended. No rate was checked for a precursor of Mo, Ru or Hf, on a native oxide, or for any precursor on a layer. These are calculated steps on ideal slabs, and no forecast of whether or where a film grows, even where the methods agree. A rule that we built on such steps called 22 of 50 published cases of selective deposition rightly (44%), where always saying “no selectivity” gets 25."], "members": [{"member": "SiMe₃(NMe₂) [(dimethylamino)trimethylsilane]", "note": "F* + SiMe₃(NMe₂) → NMe₂* + SiMe₃F. In r²SCAN+rVV10 that rate is 10^-3.8 s⁻¹.", "r²SCAN+rVV10": 1.74, "rev-vdW-DF2": 1.93, "optB88-vdW": 1.7, "HSE06-D3(BJ)": 1.82, "ωB97M-V": 1.73}]}]}